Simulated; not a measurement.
{"formula": "Sr3PtZn", "space_group": "P2_1/m", "property": "relaxed structure and formation energy", "method": {"name": "r²SCAN", "program": "our DFT code", "known_error": "On alloys and other crystals with few anions or none in our tests, it missed measured formation enthalpies by 0.05 eV per atom and volumes by 1.5% on average. Its competing phases and elements may have used any of our builds. Put on one zero, their energies agreed within 0.13 meV per atom in nine of ten, but about one magnetic run in fifty ended in another state."}, "notes": ["A learned potential took the relaxation's first steps, and DFT finished it. No distortion of lower symmetry was looked for, except any that an order of spins or orbitals brings, so the crystal may be unstable against one.", "The values with spin–orbit coupling rest on a further run, with no atom moved. All the others leave it out. In our tests on six compounds, our DFT code and VASP differed by 0.01 eV per atom on average in the coupling's effect on the formation energy.", "The hull is built from a list of measured and predicted phases of these elements, in the same method. Most of those were relaxed by a learned potential and then loosely by DFT, which in a few left the potential's cell as it was.", "In our tests the cohesive energies of 22 transition metals missed by 0.4 eV per atom on average, and a compound carries its elements' errors in proportion.", "The states at the Fermi level are averaged over about 0.1 eV.", "A label such as Sr1 counts that element's sites, in the structure's order.", "The formation energy is relative to fcc Sr (ferromagnetic in r²SCAN, unlike the real metal; the moments lower that metal by about 8 meV per Sr atom), fcc Pt and hcp Zn.", "Our list of phases has no other structure of this formula, so none was compared."], "structure": {"cell": {"a": 7.415, "b": 4.293, "c": 11.083, "beta": 103.94}, "sites": [["Sr", "2e", 0.2171, 0.25, 0.0675], ["Sr", "2e", 0.2495, 0.25, 0.4343], ["Sr", "2e", 0.7681, 0.25, 0.238], ["Pt", "2e", 0.9217, 0.25, 0.7789], ["Zn", "2e", 0.5668, 0.25, 0.7231]], "relaxed_in": "r²SCAN", "before_relaxation": {"source": "a calculated one from the Alexandria database", "space_group": "P2_1/m", "cell": {"a": 7.424, "b": 4.341, "c": 10.979, "beta": 102.48}, "sites": [["Sr", "2e", 0.2169, 0.25, 0.0648], ["Sr", "2e", 0.2513, 0.25, 0.4347], ["Sr", "2e", 0.7705, 0.25, 0.2413], ["Pt", "2e", 0.9229, 0.25, 0.7777], ["Zn", "2e", 0.5642, 0.25, 0.7248]]}}, "values": {"formation_energy_eV_per_atom": -0.476, "energy_above_hull_meV_per_atom": 48, "cohesive_energy_eV_per_atom": 2.98, "band_gap_eV": 0.0, "states_at_fermi_level_per_eV_per_atom": 0.83, "unenhanced_sommerfeld_coefficient_mJ_per_K2_per_mol_of_atoms": 1.96, "density_g_per_cm3": 5.08, "volume_Å3_per_atom": 34.24, "magnetic_order": "none", "formation_energy_with_spin_orbit_eV_per_atom": -0.454, "band_gap_with_spin_orbit_eV": 0.0, "states_at_fermi_level_with_spin_orbit_per_eV_per_atom": 0.81, "dimensions_of_bonding": 3, "is_polar": false, "nearest_neighbours_Å": {"Pt–Zn": 2.55, "Sr–Pt": 3.07}, "neighbours": {"Sr1": "3 Pt (2 at 3.07 and 1 at 3.41 Å), 2 Zn at 3.28 Å and 6 Sr at 3.86 to 4.07 Å", "Sr2": "2 Pt at 3.22 Å, 3 Zn (2 at 3.26 and 1 at 3.49 Å) and 1 Sr at 3.71 Å", "Sr3": "2 Pt at 3.18 Å, 2 Zn at 3.39 Å and 4 Sr (1 at 3.71, 2 at 4.03 and 1 at 4.07 Å)", "Pt": "1 Zn at 2.55 Å and 7 Sr at 3.07 to 3.41 Å", "Zn": "1 Pt at 2.55 Å and 7 Sr at 3.26 to 3.49 Å"}, "lowest_mixture_of_other_formulas": [{"formula": "Sr3Pt", "space_group": "P6_322", "share_of_atoms": 0.4, "formation_energy_eV_per_atom": -0.571, "structure_is_from": "OQMD"}, {"formula": "Sr4PtZn3", "space_group": "Pmm2", "share_of_atoms": 0.4, "formation_energy_eV_per_atom": -0.419, "structure_is_from": "Alexandria"}, {"formula": "Sr2PtZn", "space_group": "P2_1/m", "share_of_atoms": 0.2, "formation_energy_eV_per_atom": -0.639, "structure_is_by_analogy": true}], "energy_above_that_mixture_meV_per_atom": 48}, "notes_on_the_results": {"notes": ["No lower state came from starting with parallel or opposed spins."]}, "run_times": {"relaxation_and_ground_state": ["The learned potential PET-MAD, first guess at the structure, which DFT may not use (10 atoms): 16 s on 4 vCPUs (AMD EPYC).", "Our DFT code, r²SCAN single point, 2 runs (10 atoms): 15 s (96 k-points, light settings) and 28 s (32 k-points, spin-polarised) on 4 vCPUs (AMD EPYC).", "Our DFT code, r²SCAN single point, 10 runs (10 atoms): from 12 s (294 k-points) to 33 s (96 k-points, spin-polarised, light settings) on 16 vCPUs (AMD EPYC), summing to 3.2 min.", "Our DFT code, r²SCAN relaxation (10 atoms, 120 k-points, 6 steps): 18 s on 16 vCPUs (AMD EPYC).", "Our DFT code, r²SCAN single point with band energies (10 atoms, 144 k-points, bands at 204 k-points): 13 s on 16 vCPUs (AMD EPYC).", "Our DFT code, r²SCAN single point with density of states (10 atoms, 70 k-points, 560-point k-mesh for the density of states): 12 s on 16 vCPUs (AMD EPYC).", "Our DFT code, r²SCAN+SOC single point with density of states (10 atoms, 70 k-points, 560-point k-mesh for the density of states): 33 s on 16 vCPUs (AMD EPYC).", "Together these used 76 vCPU-minutes."]}}